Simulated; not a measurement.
{"formula": "Cd(HSO4)2", "space_group": "P2_1/c", "property": "Bader charges", "method": {"name": "r²SCAN+rVV10, with Bader's analysis of the density", "program": "our DFT code", "known_error": "In our tests on over 100 crystals, our DFT code's and VASP's mean charges of an element differed by 0.01 e in the median, and by about 0.3 e at most, in perchlorates, where our DFT code's match a calculation with all the electrons."}, "notes": ["Sites are numbered by element in the order of the structure's list, and are given only where an element's atoms differ by 0.05 e or more.", "A Bader charge is not an oxidation state: in a salt it's usually smaller, and in an alloy it also counts how the atoms share the space.", "Our own script averages the atoms' charges, and gives any maximum of the density on a bond between two like atoms of a non-metal or metalloid to those atoms.", "The remaining notes are on the crystal's structure and ground state.", "The gap in r²SCAN+rVV10 is typically 20 to 30% too narrow, by our tests."], "structure": {"cell": {"a": 5.3, "b": 12.783, "c": 8.598, "beta": 93.39}, "sites": [["Cd", "4e", 0.2066, 0.046, 0.2543], ["H", "4e", 0.0626, 0.2228, 0.8046], ["H", "4e", 0.4443, 0.7274, 0.4342], ["S", "4e", 0.2668, 0.6484, 0.0531], ["S", "4e", 0.2974, 0.0917, 0.8744], ["O", "4e", 0.0296, 0.6717, 0.1285], ["O", "4e", 0.1732, -0.0105, 0.8675], ["O", "4e", 0.1472, 0.1616, 0.7545], ["O", "4e", 0.2484, 0.5462, 0.9805], ["O", "4e", 0.2817, 0.7341, 0.9259], ["O", "4e", 0.2882, 0.1417, 0.0286], ["O", "4e", 0.4443, 0.5866, 0.6742], ["O", "4e", 0.49, 0.6606, 0.1589]], "relaxed_in": "r²SCAN+rVV10", "starting_structure": "a calculated one from the Materials Project"}, "values": {"mean_charges_e": {"Cd": 1.51, "H": 0.68, "S": 4.08, "O": -1.38}, "charges_of_unlike_sites_e": {"O1": -1.39, "O2": -1.39, "O3": -1.34, "O4": -1.4, "O5": -1.31, "O6": -1.39, "O7": -1.39, "O8": -1.39}, "mean_basin_volumes_Å3": {"Cd": 14.2, "H": 1.4, "S": 3.5, "O": 15.2}}, "ground_state": {"method": "r²SCAN+rVV10", "program": "our DFT code", "energy_above_hull_meV_per_atom": 0, "magnetic_order": "none"}, "run_times": {"this_property": ["Our DFT code, r²SCAN+rVV10 single point with Bader charges (52 atoms, 72 k-points): 37 s on 16 vCPUs (AMD EPYC)."]}}